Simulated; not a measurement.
{"conductor": "RuAl (CsCl type)", "boundary": "Σ3 (112)[1-10] symmetric tilt boundary", "disorientation_deg": 60.0, "guest": "W in place of Ru", "series": ["The resistance that guests add to the Σ3 (112)[1-10] symmetric tilt boundary of RuAl (CsCl type)", "The resistance that W adds to conductors' grain boundaries"], "method": "Landauer transmission at zero bias between two semi-infinite perfect crystals, from plane-wave PAW DFT in our DFT code, in r²SCAN, PBEsol and LAK (the meta-GGA of Lebeda, Aschebrock and Kümmel), all on one structure. The junction's potential comes from a slab of 78 atoms, with about 15 Å or more of each crystal, k-points that span 38 Å or more, a Gaussian smearing of 0.1 eV and no search for lower electronic states. Each crystal's potential comes from a bulk run of its own. The plane waves fade out smoothly around 450 eV in r²SCAN, 360 eV in PBEsol and 570 eV in LAK. The conductance per area, G, is averaged over the electrons' energies at 300 K, with the atoms at rest, and is summed over 806 inequivalent k-points in r²SCAN, which the program refined. With G₁ and G₂ the perfect crystals' ballistic conductances, the specific resistance is 1/G − (1/G₁ + 1/G₂)/2, a formula that takes the arriving electrons' directions to be randomised. 1 fΩ m² is 10⁻¹⁵ Ω m². Those sizes and methods are of the cell with 4.59 guests per nm². The clean boundary has the same cutoffs, in its own repeat.", "structure_found_by": "The clean boundary is flat, ordered and at 0 K. 1,492 trials on interatomic potentials, ranked by the learned potential PET-MAD, proposed its forms, at the crystal's own composition. r²SCAN relaxed the best in a periodic bicrystal, whose boundaries are about 14 Å apart, and this is the lowest that ended soundly, or the simplest that ties with it. It was then set between two perfect crystals at r²SCAN's lattice, which were held at the offset of that bicrystal's grains, and r²SCAN relaxed the 18 Å between them again, in a slab with about 7 Å or more of each. At 1.15 guests per nm², a learned potential proposed the guest's sites, r²SCAN relaxed 3 of them, and the lowest sound one was taken. Each denser cell starts from that site in a smaller repeat, with no new search, so it needn't be the lowest form at its coverage, and whether it would form wasn't calculated. Every cell was relaxed as a bicrystal with guests at one of its two boundaries, whose grains could part and slide, and then between perfect crystals as the clean one was. The guests are an ordered array, and not a random one. The dilute guest had no moment over 0.1 μB, so no cell has spin.", "tests": "On 15 ordered grain boundaries in 11 conductors, 25 Å of each crystal in the slab changed the resistance by at most 0.5%. Relaxing a region about 10 Å thicker around each of those boundaries changed its resistance by at most 2%. As a second code, SIESTA with TBtrans repeated 200 of our smaller ordered boundaries in PBEsol, on the same structures and by the same formula. Of those, 95 had a guest, and 183 were drawn at random. It gave no result on 2 more. Our DFT code's whole resistance differed from SIESTA's by a median 1.3%, and by at most 20%. In seven null tests, in which the guest was the host's own atom in a shaken supercell, the resistance came within 1.5% of the clean boundary's, and our margin for a real change is twice that. Without the refined run, what the guests add in the main method moved by a median 0.2% of the clean boundary's resistance, and by at most 3%, in 51 cells of 19 cases. A null test at copper's coherent twin was then 3.6% off, so without that run the margin is 7% at a boundary that reflects under a tenth.", "lab_check": "We found no usable measurement of what a known amount of an impurity adds to a boundary's resistance. On elemental metals' clean boundaries this method missed its lab check, as in earlier studies, since real polycrystals resisted up to several times as much.", "the_dilute_site": {"about": "In r²SCAN, PBEsol and RPBE, on r²SCAN's structures, scaled to each method's lattice, at a fixed length and at 0 K. A negative energy favours the boundary over the guest's lowest such site in the bulk. In 20 tests, twice the area moved such an energy by about 0.04 eV on average (3 to 6% of the mean size), and by 0.2 eV at most. The lab check above isn't of these energies.", "sort": "in place of Ru", "distance_from_the_boundary's_plane_A": 1.11, "segregation_energy_eV": {"r²SCAN": -0.7, "PBEsol": -0.72, "RPBE": -0.66}}, "by_coverage": [{"guests_per_nm2": 1.15, "guests'_spacing_along_their_rows_and_between_those_A": [9.9, 8.8], "doubts": ["Some of these results are doubtful; see the notes after them."], "results": {"r²SCAN": {"specific_resistance_fOhm_m2": 0.83, "conductance_per_fOhm_m2": 0.639, "perfect_crystal's_ballistic_conductance_per_fOhm_m2": 1.36, "percent_of_channels_reflected": 53.0, "program's_estimate_of_the_k_sum's_error_in_the_conductance_percent": 0.9}, "PBEsol": {"specific_resistance_fOhm_m2": 0.795, "conductance_per_fOhm_m2": 0.6545, "perfect_crystal's_ballistic_conductance_per_fOhm_m2": 1.36, "percent_of_channels_reflected": 52.0, "program's_estimate_of_the_k_sum's_error_in_the_conductance_percent": 0.9}, "LAK": {"specific_resistance_fOhm_m2": 0.873, "conductance_per_fOhm_m2": 0.6224, "perfect_crystal's_ballistic_conductance_per_fOhm_m2": 1.36, "percent_of_channels_reflected": 54.4, "program's_estimate_of_the_k_sum's_error_in_the_conductance_percent": 0.7}}, "clean_boundary's_specific_resistance_fOhm_m2": {"r²SCAN": 0.655, "PBEsol": 0.622, "LAK": 0.697}, "added_resistance_fOhm_m2": {"r²SCAN": 0.175, "PBEsol": 0.173, "LAK": 0.177}, "added_as_percent_of_the_clean": {"r²SCAN": 27, "PBEsol": 28, "LAK": 25}, "agreement": "All 3 methods with a value have it raise the resistance, by 25% to 28%.", "in_r²SCAN": {"guest's_neighbours_within_1.25_times_its_shortest_bonds_A": {"Ru": [2.4, 2.65, 2.65, 2.91, 3.08, 3.08], "Al": [2.62, 2.78, 2.78, 2.78, 2.82, 2.82, 2.89]}, "widening_over_the_clean_boundary_A": 0.02, "grains'_slide_from_the_start_A": 0.14, "largest_change_in_a_distance_under_3.5_A_from_the_start_A": 0.05, "guest's_Bader_charge_e": -0.21}, "notes_on_the_results": {"doubts": ["In r²SCAN and PBEsol and LAK this cell or the clean one lacks the second, refined self-consistent run, so their difference is less sure."]}}, {"guests_per_nm2": 2.29, "guests'_spacing_along_their_rows_and_between_those_A": [6.7, 6.5], "doubts": ["Some of these results are doubtful; see the notes after them."], "results": {"r²SCAN": {"specific_resistance_fOhm_m2": 1.0, "conductance_per_fOhm_m2": 0.5774, "perfect_crystal's_ballistic_conductance_per_fOhm_m2": 1.37, "percent_of_channels_reflected": 57.8, "program's_estimate_of_the_k_sum's_error_in_the_conductance_percent": 0.7}, "PBEsol": {"specific_resistance_fOhm_m2": 0.974, "conductance_per_fOhm_m2": 0.5865, "perfect_crystal's_ballistic_conductance_per_fOhm_m2": 1.37, "percent_of_channels_reflected": 57.1, "program's_estimate_of_the_k_sum's_error_in_the_conductance_percent": 0.7}, "LAK": {"specific_resistance_fOhm_m2": 1.04, "conductance_per_fOhm_m2": 0.5654, "perfect_crystal's_ballistic_conductance_per_fOhm_m2": 1.37, "percent_of_channels_reflected": 58.6, "program's_estimate_of_the_k_sum's_error_in_the_conductance_percent": 0.7}}, "clean_boundary's_specific_resistance_fOhm_m2": {"r²SCAN": 0.655, "PBEsol": 0.622, "LAK": 0.697}, "added_resistance_fOhm_m2": {"r²SCAN": 0.345, "PBEsol": 0.351, "LAK": 0.339}, "added_as_percent_of_the_clean": {"r²SCAN": 53, "PBEsol": 56, "LAK": 49}, "agreement": "All 3 methods with a value have it raise the resistance, by 49% to 56%.", "in_r²SCAN": {"guest's_neighbours_within_1.25_times_its_shortest_bonds_A": {"Ru": [2.39, 2.64, 2.64, 3.02, 3.02, 3.03], "Al": [2.64, 2.77, 2.79, 2.79, 2.81, 2.81, 2.88]}, "widening_over_the_clean_boundary_A": 0.04, "grains'_slide_from_the_start_A": 0.33, "largest_change_in_a_distance_under_3.5_A_from_the_start_A": 0.23, "guest's_Bader_charge_e": -0.18}, "notes_on_the_results": {"doubts": ["In r²SCAN and PBEsol and LAK this cell or the clean one lacks the second, refined self-consistent run, so their difference is less sure."]}}, {"guests_per_nm2": 4.59, "guests'_spacing_along_their_rows_and_between_those_A": [4.2, 5.2], "doubts": ["Some of these results are doubtful; see the notes after them."], "results": {"r²SCAN": {"specific_resistance_fOhm_m2": 1.47, "conductance_per_fOhm_m2": 0.4544, "perfect_crystal's_ballistic_conductance_per_fOhm_m2": 1.37, "percent_of_channels_reflected": 66.7, "program's_estimate_of_the_k_sum's_error_in_the_conductance_percent": 0.7}, "PBEsol": {"specific_resistance_fOhm_m2": 1.4, "conductance_per_fOhm_m2": 0.4703, "perfect_crystal's_ballistic_conductance_per_fOhm_m2": 1.37, "percent_of_channels_reflected": 65.6, "program's_estimate_of_the_k_sum's_error_in_the_conductance_percent": 0.8}, "LAK": {"specific_resistance_fOhm_m2": 1.55, "conductance_per_fOhm_m2": 0.4389, "perfect_crystal's_ballistic_conductance_per_fOhm_m2": 1.37, "percent_of_channels_reflected": 67.9, "program's_estimate_of_the_k_sum's_error_in_the_conductance_percent": 0.7}}, "clean_boundary's_specific_resistance_fOhm_m2": {"r²SCAN": 0.655, "PBEsol": 0.622, "LAK": 0.697}, "added_resistance_fOhm_m2": {"r²SCAN": 0.814, "PBEsol": 0.773, "LAK": 0.849}, "added_as_percent_of_the_clean": {"r²SCAN": 124, "PBEsol": 124, "LAK": 122}, "agreement": "All 3 methods with a value have it raise the resistance, by 122% to 124%.", "in_r²SCAN": {"guest's_neighbours_within_1.25_times_its_shortest_bonds_A": {"Ru": [2.41, 2.57, 2.57, 3.08, 3.08], "Al": [2.59, 2.63, 2.79, 2.79, 2.84, 2.84, 2.9]}, "widening_over_the_clean_boundary_A": 0.1, "grains'_slide_from_the_start_A": 0.49, "largest_change_in_a_distance_under_3.5_A_from_the_start_A": 0.23, "guest's_Bader_charge_e": -0.44}, "notes_on_the_results": {"doubts": ["From its start at the searched site the grains slid by 0.5 Å, and neighbours' distances changed by up to 0.2 Å. So the boundary has changed its form, and the added resistance includes that.", "In r²SCAN and PBEsol and LAK this cell or the clean one lacks the second, refined self-consistent run, so their difference is less sure."]}}], "the_boundary": {"about": "In r²SCAN, for the clean boundary in the periodic bicrystal. A bond joins unlike atoms within 3.23 Å. An atom is disturbed if its neighbours lie, as a root mean square, over a tenth of the shortest bond from their places in either grain.", "lattice_constants_A": [2.983, 2.983, 2.983], "energy_J_m2": 0.633, "excess_volume_A3_per_A2": 0.14, "repeat's_area_A2": 21.8, "the_boundary's_plane_is": "a mirror", "disturbed_atoms_per_nm2": 27.5, "net_bonds_missing_per_nm2": 9.2, "shortest_distances_A": {"bicrystal": {"Al–Al": 2.72, "Al–Ru": 2.53, "Ru–Ru": 2.51}, "bulk": {"Al–Al": 2.98, "Al–Ru": 2.58, "Ru–Ru": 2.98}}}, "structure_at_4.59_guests_per_nm2": {"guest's_place_among_the_atoms_between_counted_from_0": 13, "repeat_in_the_plane_A": [[4.2186, 0.0, 0.0], [0.0, 5.1668, 0.0]], "lower_crystal": {"fills_the_heights_below_A": 4.332, "vectors_A": [[4.2186, 0.0, 0.0], [0.0, 5.1668, 0.0], [-2.1093, 1.7223, 1.2178]], "atoms_A": [["Ru", 3.164, 3.449, 3.723], ["Al", 3.164, 4.31, 6.159]]}, "atoms_between_A": [["Al", 1.055, 2.58, 4.942], ["Ru", 1.055, -0.001, 4.936], ["Al", 3.164, 4.306, 6.164], ["Ru", 3.164, 1.721, 6.158], ["Al", 1.055, 0.851, 7.375], ["Ru", 1.055, 3.429, 7.379], ["Ru", 3.164, -0.003, 8.601], ["Al", 3.164, 2.6, 8.603], ["Al", 1.055, 4.317, 9.794], ["Ru", 1.055, 1.732, 9.841], ["Al", 3.164, 0.932, 10.887], ["Ru", 3.164, 3.519, 11.152], ["Al", 1.055, 2.691, 12.162], ["W", 1.055, 0.131, 12.525], ["Ru", 3.164, 1.266, 13.464], ["Al", 3.164, 3.81, 13.701], ["Ru", 1.055, 4.72, 14.869], ["Al", 1.055, 2.116, 14.989], ["Ru", 3.164, 3.004, 16.046], ["Al", 3.164, 0.427, 16.143], ["Ru", 1.055, 1.227, 17.334], ["Al", 1.055, 3.801, 17.389], ["Al", 3.164, 2.102, 18.54], ["Ru", 3.164, 4.676, 18.553], ["Al", 1.055, 0.361, 19.774], ["Ru", 1.055, 2.94, 19.795], ["Al", 3.164, 3.825, 20.991], ["Ru", 3.164, 1.24, 20.995], ["Al", 1.055, 2.095, 22.222], ["Ru", 1.055, 4.683, 22.215]], "upper_crystal": {"fills_the_heights_above_A": 22.823, "vectors_A": [[-4.2186, 0.0, 0.0], [0.0, -5.1668, 0.0], [2.1093, -1.7223, 1.2178]], "atoms_A": [["Ru", 1.055, 2.963, 19.779], ["Al", 1.055, 2.101, 22.215]]}}, "run_times": ["r²SCAN relaxation between two leads, in our DFT code (54 atoms): 11 s on one H200.", "r²SCAN relaxation of a bicrystal and its third vector, in our DFT code, 2 runs (88 to 176 atoms): 87 to 138 s each on 32 vCPUs (Intel Xeon).", "r²SCAN relaxation of a bicrystal and its third vector, in our DFT code, 2 runs (88 to 176 atoms): 8 to 10 s each on one H200.", "r²SCAN relaxation between two leads, in our DFT code, 3 runs (54 to 216 atoms): 46 to 177 s each on 32 vCPUs (AMD EPYC, Intel Xeon).", "r²SCAN transmission in our DFT code, 2 runs (78 to 312 atoms): 59 to 140 s each on one H100.", "PBEsol transmission in our DFT code, 2 runs (78 to 312 atoms): 48 to 164 s each on one H100.", "LAK transmission in our DFT code, 2 runs (78 to 312 atoms): 57 to 207 s each on one H100.", "r²SCAN transmission in our DFT code, 2 runs (78 to 156 atoms): 172 to 1,855 s each on 32 vCPUs (AMD EPYC).", "PBEsol transmission in our DFT code, 2 runs (78 to 156 atoms): 388 to 903 s each on 32 vCPUs (AMD EPYC, Intel Xeon).", "LAK transmission in our DFT code, 2 runs (78 to 156 atoms): 343 to 1,733 s each on 32 vCPUs (AMD EPYC, Intel Xeon).", "r²SCAN relaxation of a bicrystal and its third vector, in our DFT code, 2 runs (44 atoms): 29 to 90 s each on 16 vCPUs (AMD EPYC, Intel Xeon)."]}